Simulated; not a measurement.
{"reaction": "SiH2Cl2 + HF → SiH2FCl + HCl", "what": "Exchange of Cl in dichlorosilane (DCS) with HF, in the gas", "about": "Each species is calculated as one uncharged molecule in vacuum, in its lowest form found, whatever its form in a real solid, liquid or vapour. Molecules are chosen to fill series, and some have never been made.", "series": ["Exchange of X in SiH2X2 with HF, in the gas", "Exchange of Cl in SiH2Cl2 with a co-reactant, in the gas"], "method": {"program": "The DFT code, in Gaussian basis sets, with all electrons and scalar relativity (X2C).", "structures": "Shapes, conformers and spins were searched with the learned potential OrbMol-v2. The lowest few of each spin were then relaxed in PBE0-D3(BJ), which also gave the harmonic vibrations. That used x2c-TZVPPall on C and H, and the energies' basis on other atoms.", "energies": "Single points on those structures, each with a search for lower electronic states, in x2c-TZVPPall (quadruple zeta from K on) with added diffuse functions, and with no counterpoise correction. Open shells are unrestricted, and so is a singlet where that lowers it. Each species has the spin that is lowest in ωB97M-V, which is the main method. ωB97M(2) is a double hybrid.", "CCSD(T)": "On restricted Hartree–Fock orbitals, in x2c-TZVPPall, plus MP2's change on going to x2c-QZVPPall with added diffuse functions. Hf to Hg instead have cc-pwCVTZ-PP and cc-pwCVQZ-PP, with core potentials. The valence is correlated, with any shells just under it, and the rest is frozen. It isn't extrapolated to a complete basis.", "thermal_terms": "An ideal gas at 1 bar, of rigid rotors with PBE0-D3(BJ)'s unscaled harmonic vibrations. The entropy of modes under about 100 cm⁻¹ is damped by Grimme's formula. Only one conformer counts, so entropies and free energies of floppy molecules are rough. All the methods share these terms, and the spin–orbit shift.", "charges_and_bond_orders": "Intrinsic charges and spin populations come from the DFT code's own form of intrinsic atomic orbitals, and bond orders are Wiberg–Mayer indices in similar orbitals.", "spin_orbit_coupling": "Only degenerate radicals' first-order lowering is counted, from their PBE0 orbitals, or for a free atom from the DFT code's built-in PBE atom."}, "check_against_measurements": "On 30 measured exchange enthalpies (nearly all the mean, per ligand, of replacing all of a centre's halides, methyls or hydrides with HF or water), ωB97M-V is off by a mean of 5 kJ/mol (11%), and passes the marks that were set beforehand. Its changes between like molecules are 19% off, and 58 of the 58 clear ones have the right sign. The other methods' mean errors are PBE0-D3(BJ) 15% on 32, r²SCAN-D4 10% on 32, ωB97M(2) 9.7%, CCSD(T) 7.6%. Cases that the two ωB97M functionals were probably fitted to don't count for those.", "check_of_the_search": "Of 139 random reactions that were searched again, with 2.5 times the effort and other random starts, 0 of 263 species and 2 of 32 saddles came out over 4 kJ/mol lower. The largest fall in a barrier was 41 kJ/mol (13%). The reaction enthalpies moved by a mean of 0.1 kJ/mol (0.04%). That leaves out 1 whose repeat hadn't ended.", "products_less_reactants": {"enthalpy_at_298_K_kJ_per_mol": {"ωB97M-V": -44.1, "PBE0-D3(BJ)": -35.9, "r²SCAN-D4": -45.2, "ωB97M(2)": -45.0, "CCSD(T)": -46.5}, "agreement": "The 5 values agree on its sign. They span 11 kJ/mol, or 24% of ωB97M-V's.", "its_parts_kJ_per_mol": {"ωB97M-V electronic energy": -39.7, "spin–orbit shift": 0.0, "PBE0-D3(BJ) zero-point energy": -3.7, "heating to 298 K": -0.7}, "PBE0-D3(BJ)_entropy_at_298_K_J_per_mol_K": 7, "ωB97M-V_Gibbs_energy_at_1_bar_kJ_per_mol": {"298 K": -46, "500 K": -47, "700 K": -48}, "D3(BJ)_dispersion's_part_of_PBE0's_value_kJ_per_mol": 3.1}, "barrier": {"path": "One step, in the reactant's spin, in which one molecule of the co-reactant binds to the centre, and passes a hydrogen to the leaving ligand's donor atom. No other mechanism was searched, and one may be faster. Any complex of the two reactants isn't calculated here. Where a Lewis acid meets a base such as NH3 or H2O, the barrier from their complex can be higher by 100 kJ/mol or more.", "search": "It's the lowest found in 16 tries with the learned potential OrbMol-v2, refined in PBE0-D3(BJ). It was followed downhill to both sides in PBE0-D3(BJ) too.", "check_against_measurements": "This kind of step is unchecked, as the check had no such case. A check on 9 measured activation energies (of β-hydride elimination from alkyls of B, Al and Ga, and of the decay of SiH4, Si2H6 and GeH4) missed its marks, as only 5 gave a saddle in PBE0. With ωB97M-V added for such saddles, 9 of the same cases give one, and ωB97M-V is off by a mean of 10 kJ/mol (6.3%), and most on Si2H6, whose saddle lies under its products. Its changes between like molecules are 83% off, and too few are clear for a verdict.", "from_the_separate_reactants_to_the_saddle_without_tunnelling": {"enthalpy_at_298_K_kJ_per_mol": {"ωB97M-V": 98.0, "PBE0-D3(BJ)": 95.9, "r²SCAN-D4": 88.4, "ωB97M(2)": 106.5, "CCSD(T)": 110.9}, "agreement": "The 5 values agree on its sign. They span 23 kJ/mol, or 23% of ωB97M-V's.", "its_parts_kJ_per_mol": {"ωB97M-V electronic energy": 100.4, "spin–orbit shift": 0.0, "PBE0-D3(BJ) zero-point energy": 2.7, "heating to 298 K": -5.2}, "PBE0-D3(BJ)_entropy_at_298_K_J_per_mol_K": -133, "ωB97M-V_Gibbs_energy_at_1_bar_kJ_per_mol": {"298 K": 138, "500 K": 166, "700 K": 194}, "D3(BJ)_dispersion's_part_of_PBE0's_value_kJ_per_mol": -3.8}, "saddle_in_PBE0-D3(BJ)": {"imaginary_wavenumber_cm⁻¹": 258, "breaking": [{"bond": "F–H", "length_Å": 1.018, "order": 0.5}, {"bond": "Si–Cl", "length_Å": 2.339, "order": 0.52}], "forming": [{"bond": "Cl–H", "length_Å": 1.733, "order": 0.3}, {"bond": "Si–F", "length_Å": 1.943, "order": 0.31}], "moving_hydrogen's_intrinsic_charge_e": 0.42, "centre's_intrinsic_charge_e": 0.98, "atoms_Å": "Si 0.000 0.000 0.000; H 0.268 -1.283 -0.666; H 0.906 1.140 -0.159; Cl 0.257 -0.627 1.964; Cl -1.289 0.571 -1.866; F -1.612 0.872 0.644; H -1.919 1.019 -0.315"}}, "rates": {"method": "Transition-state theory for this one path, with no tunnelling or recrossing, for a free precursor molecule in 100 Pa of the co-reactant. It's capped where the step or its reverse would outrun the collisions of hard spheres 5 Å across. Where the two bind by over about 90 kJ/mol, most of the precursor can be held as their complex, and reacts more slowly than this. It's the forward rate alone, in the high-pressure limit, so a small molecule at a reactor's pressure can be far slower, and a surface far faster. The rates aren't checked against measurements, and an error of 10 kJ/mol changes one 8-fold at 300 °C. The methods share their entropies, whose error can be tenfold too, and isn't in the spread.", "200 °C": {"log10_of_the_rate_per_s": {"ωB97M-V": -7.9, "PBE0-D3(BJ)": -7.7, "r²SCAN-D4": -6.8, "ωB97M(2)": -8.8, "CCSD(T)": -9.3}, "spread_across_methods_in_powers_of_ten": 2.5, "in_ωB97M-V": {"set_by": "the saddle", "ΔH_kJ_per_mol": 97, "log10_of_the_prefactor_of_exp(−ΔH/RT)_per_s": 2.8}}, "300 °C": {"log10_of_the_rate_per_s": {"ωB97M-V": -6.0, "PBE0-D3(BJ)": -5.8, "r²SCAN-D4": -5.1, "ωB97M(2)": -6.7, "CCSD(T)": -7.1}, "spread_across_methods_in_powers_of_ten": 2.1, "in_ωB97M-V": {"set_by": "the saddle", "ΔH_kJ_per_mol": 97, "log10_of_the_prefactor_of_exp(−ΔH/RT)_per_s": 2.9}}, "400 °C": {"log10_of_the_rate_per_s": {"ωB97M-V": -4.6, "PBE0-D3(BJ)": -4.4, "r²SCAN-D4": -3.9, "ωB97M(2)": -5.3, "CCSD(T)": -5.6}, "spread_across_methods_in_powers_of_ten": 1.8, "in_ωB97M-V": {"set_by": "the saddle", "ΔH_kJ_per_mol": 97, "log10_of_the_prefactor_of_exp(−ΔH/RT)_per_s": 2.9}}}, "species": [{"species": "SiH2Cl2", "name": "dichlorosilane (DCS)", "formula": "H2Cl2Si", "spin": "singlet", "starts_relaxed": {"by the learned potential": 16, "by DFT, until clearly higher": 3}, "in_PBE0-D3(BJ)": {"bonds_to_the_centre": [{"ligand": "H", "count": 2, "distances_Å": {"Si–H": 1.474}, "bond_order": 0.9, "relaxed_force_constant_N_per_m": 296, "ligand's_intrinsic_charge_e": -0.12}, {"ligand": "Cl", "count": 2, "distances_Å": {"Si–Cl": 2.041}, "bond_order": 0.91, "relaxed_force_constant_N_per_m": 292, "ligand's_intrinsic_charge_e": -0.32}], "angles_degrees": {"Cl–Si–Cl": [110], "Cl–Si–H": [108, 109], "H–Si–H": [113]}, "centre's_charge_e": {"intrinsic": 0.88, "Bader": 2.83}, "dipole_moment_D": 1.18, "highest_filled_level_eV": -9.12, "orbital_gap_eV": 8.76, "zero_point_energy_kJ_per_mol": 53.5, "entropy_at_298_K_J_per_mol_K": 287, "strongest_harmonic_infrared_bands_[cm⁻¹,km/mol]": [[588, 163], [864, 216], [947, 95], [2267, 59], [2282, 73]], "atoms_Å": "Si 0.000 0.000 0.000; H 1.049 -0.837 -0.610; H 0.405 1.410 0.145; Cl -0.426 -0.746 1.852; Cl -1.660 -0.078 -1.185"}}, {"species": "HF", "name": "hydrogen fluoride", "formula": "HF", "smiles": "F", "spin": "singlet"}, {"species": "SiH2FCl", "name": "chlorofluorosilane", "formula": "H2ClFSi", "spin": "singlet", "starts_relaxed": {"by the learned potential": 16, "by DFT, until clearly higher": 3}, "in_PBE0-D3(BJ)": {"bonds_to_the_centre": [{"ligand": "H", "count": 2, "distances_Å": {"Si–H": 1.474}, "bond_order": 0.9, "relaxed_force_constant_N_per_m": 298, "ligand's_intrinsic_charge_e": -0.15}, {"ligand": "F", "count": 1, "distances_Å": {"Si–F": 1.59}, "bond_order": 0.66, "relaxed_force_constant_N_per_m": 541, "ligand's_intrinsic_charge_e": -0.56}, {"ligand": "Cl", "count": 1, "distances_Å": {"Si–Cl": 2.036}, "bond_order": 0.93, "relaxed_force_constant_N_per_m": 300, "ligand's_intrinsic_charge_e": -0.32}], "angles_degrees": {"Cl–Si–F": [109], "Cl–Si–H": [109], "F–Si–H": [108], "H–Si–H": [114]}, "centre's_charge_e": {"intrinsic": 1.17, "Bader": 2.94}, "dipole_moment_D": 1.36, "highest_filled_level_eV": -9.29, "orbital_gap_eV": 8.98, "zero_point_energy_kJ_per_mol": 56.7, "entropy_at_298_K_J_per_mol_K": 281, "strongest_harmonic_infrared_bands_[cm⁻¹,km/mol]": [[562, 84], [915, 281], [962, 105], [2272, 60], [2285, 100]], "atoms_Å": "Si 0.000 0.000 0.000; H 0.360 -1.429 0.036; H 0.008 0.580 -1.355; F 1.045 0.800 0.891; Cl -1.858 0.230 0.802"}}, {"species": "HCl", "name": "hydrogen chloride", "formula": "HCl", "smiles": "Cl", "spin": "singlet"}], "run_times": ["search over shapes, conformers and spins, with the learned potential OrbMol-v2, 4 runs (2 to 5 atoms): 9 to 16 s each on 4 vCPUs (AMD EPYC).", "PBE0-D3(BJ) relaxations and vibrations, in the DFT code, 4 runs (2 to 5 atoms): 4 to 43 s each on 4 vCPUs (AMD EPYC).", "single points in four functionals, with PBE0's charges and bond orders, in the DFT code, 5 runs (2 to 7 atoms): 8 to 20 s each on 4 vCPUs (AMD EPYC).", "CCSD(T) in a triple-zeta basis, and MP2 in a quadruple-zeta one, in the DFT code, 2 runs (5 to 7 atoms): 6 to 12 s each on 8 vCPUs (AMD EPYC).", "CCSD(T) in a triple-zeta basis, and MP2 in a quadruple-zeta one, in the DFT code, 3 runs (2 to 5 atoms): 3 to 6 s each on 4 vCPUs (AMD EPYC).", "search for the saddle point, with the learned potential OrbMol-v2 (7 atoms): 65 s on 4 vCPUs (AMD EPYC).", "PBE0-D3(BJ) saddle search and vibrations, in the DFT code (7 atoms): 83 s on 4 vCPUs (AMD EPYC)."]}